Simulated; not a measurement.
{"formula": "HfZr3", "space_group": "P6_3/mmc", "property": "plasma frequency and Fermi velocity", "method": {"name": "r²SCAN", "program": "The DFT code and BoltzTraP2 26.3.1", "known_error": "In our tests on 28 metals, its plasma frequencies missed the measured ones by 13% in the median and were mostly too high, most of all in the magnets Fe and FeSn, at 1.7 and 2.6 times the measured."}, "notes": ["BoltzTraP2 interpolated the bands from 572 irreducible k-points. The sums over the Fermi surface are at 300 K, without spin–orbit coupling. The plasma frequency is Drude's, unscreened. All electrons are taken to have one mean free path λ, which isn't calculated. Correlations that make electrons heavier are left out."], "structure": {"cell": {"a": 6.471, "c": 5.125}, "sites": [["Hf", "2c", "1/3", "2/3", 0.25], ["Zr", "6h", 0.8327, 0.6654, 0.25]], "relaxed_in": "r²SCAN", "starting_structure": "a calculated one from the Materials Project"}, "values": {"plasma_frequency_eV": 3.88, "rms_fermi_velocity_1e5_m_per_s": 4.47, "resistivity_times_mean_free_path_1e-16_ohm_m2": 15.5, "lowest_plasma_frequency_eV": 3.82, "highest_plasma_frequency_eV": 4.0, "resistivity_times_mean_free_path_along_best_axis_1e-16_ohm_m2": 13.2, "resistivity_times_mean_free_path_along_worst_axis_1e-16_ohm_m2": 17.0}, "ground_state": {"method": "r²SCAN", "program": "dft", "energy_above_hull_meV_per_atom": 34, "magnetic_order": "none"}, "notes_on_the_results": {"notes": ["The plasma frequency is 3.82 eV in the ab plane and 4.00 along c, with a root mean square of 3.88. On their own k-mesh, these sums have 0.67 states per eV and atom at the Fermi level.", "The resistivity times λ is 17.0 × 10⁻¹⁶ Ω m² in the ab plane and 13.2 along c, with a harmonic mean of 15.5."]}, "run_times": {"this_property": ["r²SCAN single point with band energies, 2 runs (8 atoms, 288 k-points): 17 s (bands at 40 k-points) and 19 s (bands at 98 k-points) on 4 vCPUs (AMD EPYC).", "r²SCAN single point with band energies, 5 runs (8 atoms, 288 k-points): from 9 s (bands at 240 k-points) to 19 s (bands at 572 k-points) on 16 vCPUs (AMD EPYC), summing to 71 s.", "BoltzTraP2, band interpolation and Boltzmann transport, 4 runs (8 atoms): from 5 s (10 bands, 40 irreducible k-points) to 10 s (11 bands, 572 irreducible k-points) on 4 vCPUs (AMD EPYC), summing to 27 s.", "Together these used 23 vCPU-minutes."]}}